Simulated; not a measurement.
{"formula": "Zr3PdPt2Zn2Al", "space_group": "Amm2", "property": "relaxed structure and formation energy", "method": {"name": "r²SCAN", "program": "dft", "known_error": "On alloys and other crystals with few anions or none in our tests, it missed measured formation enthalpies by 0.05 eV per atom and volumes by 1.5% on average. Its competing phases and elements may have used any of our builds. Put on one zero, their energies agreed within 0.13 meV per atom in nine of ten, but about one magnetic run in fifty ended in another state."}, "notes": ["A learned potential took the relaxation's first steps, and DFT finished it. No distortion of lower symmetry was looked for, except any that an order of spins or orbitals brings, so the crystal may be unstable against one.", "The values with spin–orbit coupling rest on a further run, with no atom moved. All the others leave it out.", "The hull is built from a list of measured and predicted phases of these elements, in the same method. Most of those were relaxed by a learned potential and then loosely by DFT, which in a few left the potential's cell as it was.", "In our tests the cohesive energies of 22 transition metals missed by 0.4 eV per atom on average, and a compound carries its elements' errors in proportion.", "The states at the Fermi level are averaged over about 0.1 eV.", "A label such as Zr1 counts that element's sites, in the structure's order.", "Our list of phases has no other structure of this formula, so none was compared."], "structure": {"cell": {"a": 3.506, "b": 12.552, "c": 7.134}, "sites": [["Zr", "2a", 0, 0, 0], ["Zr", "4d", 0, 0.2048, 0.4045], ["Pd", "2a", 0, 0, 0.5992], ["Pt", "4e", 0.5, 0.1631, 0.1081], ["Zn", "4e", 0.5, 0.1335, 0.7332], ["Al", "2b", 0.5, 0, 0.3477]], "relaxed_in": "r²SCAN", "before_relaxation": {"source": "a calculated one from the Open Quantum Materials Database", "space_group": "Amm2", "cell": {"a": 3.538, "b": 12.595, "c": 7.173}, "sites": [["Zr", "2a", 0, 0, 0], ["Zr", "4d", 0, 0.2045, 0.4054], ["Pd", "2a", 0, 0, 0.5977], ["Pt", "4e", 0.5, 0.1633, 0.1087], ["Zn", "4e", 0.5, 0.1331, 0.734], ["Al", "2b", 0.5, 0, 0.3463]]}}, "values": {"formation_energy_eV_per_atom": -0.899, "energy_above_hull_meV_per_atom": 0, "cohesive_energy_eV_per_atom": 5.24, "band_gap_eV": 0.0, "states_at_fermi_level_per_eV_per_atom": 0.53, "unenhanced_sommerfeld_coefficient_mJ_per_K2_per_mol_of_atoms": 1.24, "density_g_per_cm3": 9.82, "volume_Å3_per_atom": 17.44, "magnetic_order": "none", "formation_energy_with_spin_orbit_eV_per_atom": -0.9, "band_gap_with_spin_orbit_eV": 0.0, "states_at_fermi_level_with_spin_orbit_per_eV_per_atom": 0.56, "dimensions_of_bonding": 3, "is_polar": true, "nearest_neighbours_Å": {"Pd–Al": 2.51, "Pd–Zn": 2.61, "Pt–Al": 2.67, "Zr–Pt": 2.8}, "neighbours": {"Zr1": "4 Pt at 2.80 Å, 1 Pd at 2.86 Å, 2 Al at 3.04 Å, 4 Zn at 3.08 Å and 2 Zr at 3.51 Å", "Zr2": "4 Pt (2 at 2.80 and 2 at 2.82 Å), 1 Pd at 2.92 Å, 4 Zn (2 at 2.95 and 2 at 3.06 Å), 2 Al at 3.14 Å and 2 Zr at 3.51 Å", "Pd": "2 Al at 2.51 Å, 4 Zn at 2.61 Å and 3 Zr (1 at 2.86 and 2 at 2.92 Å)", "Pt": "1 Al at 2.67 Å, 2 Zn at 2.70 Å and 6 Zr (4 at 2.80 and 2 at 2.82 Å)", "Zn": "2 Pd at 2.61 Å, 2 Pt at 2.70 Å and 6 Zr (2 at 2.95, 2 at 3.06 and 2 at 3.08 Å)", "Al": "2 Pd at 2.51 Å, 2 Pt at 2.67 Å and 6 Zr (2 at 3.04 and 4 at 3.14 Å)"}, "shortest_distances_of_other_pairs_Å": {"Zn–Al": 3.22, "Zn–Zn": 3.35, "Pd–Pd": 3.51, "Pt–Pt": 3.51, "Al–Al": 3.51}, "lowest_mixture_of_other_formulas": [{"formula": "Zr3PdPt2Zn3", "space_group": "P-62m", "share_of_atoms": 0.667, "formation_energy_eV_per_atom": -0.824, "structure_is_from": "OQMD"}, {"formula": "Zr3PdPt2Al3", "space_group": "P-62m", "share_of_atoms": 0.333, "formation_energy_eV_per_atom": -1.028, "structure_is_from": "OQMD"}], "energy_above_that_mixture_meV_per_atom": -7}, "notes_on_the_results": {"notes": ["The formation energy is relative to ω-Zr (lower in r²SCAN than its usual form), fcc Pd (ferromagnetic in r²SCAN, unlike the real metal; the moments lower that metal by about 10 meV per Pd atom), fcc Pt, hcp Zn and fcc Al.", "No lower state came from starting with parallel or opposed spins."]}, "run_times": {"relaxation_and_ground_state": ["The learned potential PET-MAD, first guess at the structure, which DFT may not use (9 atoms): 13 s on 4 vCPUs (Intel Xeon).", "r²SCAN single point, 10 runs (9 atoms): from 14 s (224 k-points, light settings) to 39 s (576 k-points) on 4 vCPUs (AMD EPYC), summing to 3.7 min.", "r²SCAN single point, 5 runs (spin-polarised, light settings): from 11 s (9 atoms, 210 k-points) to 23 s (18 atoms, 5×5×5 k-mesh) on 16 vCPUs (AMD EPYC), summing to 92 s.", "r²SCAN relaxation (9 atoms, 256 k-points, 5 steps): 15 s on 16 vCPUs (AMD EPYC).", "r²SCAN single point with band energies (9 atoms, 288 k-points, bands at 228 k-points): 18 s on 16 vCPUs (AMD EPYC).", "r²SCAN single point with density of states (9 atoms, 128 k-points, 1,024-point k-mesh for the density of states): 12 s on 16 vCPUs (AMD EPYC).", "r²SCAN+SOC single point with density of states (9 atoms, 128 k-points, 1,024-point k-mesh for the density of states): 36 s on 16 vCPUs (AMD EPYC).", "Together these used 62 vCPU-minutes."]}}